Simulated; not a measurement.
{"formula": "MgAu2F8", "space_group": "P2_1/c", "property": "surface energy and band edges", "of": {"face": "(0 0 1)", "termination": "F, with F at 0.31 Å and Au at 0.58 Å beneath it as cut"}, "method": {"name": "r²SCAN on a slab, with HSE06 for the band edges that are marked so", "program": "dft", "known_error": "In our tests on ten faces, ionisation energies were on average 0.4 eV off in HSE06 and 0.8 in r²SCAN, and up to 1.1 and 1.7 too low (MgO), and seven faces' affinities 0.3 and 0.4 eV off on average, and up to 0.9 and 1.2; the surface energy is untested."}, "notes": ["The band edges are the crystal's own, and leave out the face's states in the gap.", "The cut breaks 13.1 Au–F (1.90 to 1.94 Å) bonds per nm², for the two new faces together.", "The slab is bare and stoichiometric. A learned potential (PET-OMat) chose its cut and starting positions, from which r²SCAN relaxed it, with its middle held. A reconstruction may have been missed.", "The remaining notes are on the crystal's structure and ground state.", "In our tests on compounds of Rh, Ir, Pd, Pt or Au with oxygen or a halogen, the gap in r²SCAN was typically 30 to 50% narrower than HSE06's, which may itself be too wide.", "With spin–orbit coupling a gap in r²SCAN is usually too narrow, so it needn't be nearer the real one than the gap without."], "caution": "Some of these results are doubtful; see the notes after them.", "structure": {"cell": {"a": 5.494, "b": 5.543, "c": 10.694, "beta": 109.55}, "sites": [["Mg", "2a", 0, 0, 0], ["Au", "4e", 0.3715, 0.206, 0.3363], ["F", "4e", 0.0739, 0.0986, 0.19], ["F", "4e", 0.1671, 0.2109, 0.4553], ["F", "4e", 0.3251, 0.6866, 0.521], ["F", "4e", 0.4287, 0.6974, 0.2788]], "relaxed_in": "r²SCAN", "starting_structure": "a measured one from the Crystallography Open Database", "slab": {"atoms": 66, "thickness_A": 30.2, "surface_cell": {"a": 5.49, "b": 5.54, "gamma": 90.0}}}, "values": {"surface_energy_J_per_m2": 0.43, "ionisation_energy_eV": 9.4, "electron_affinity_eV": 6.84, "ionisation_energy_hse06_eV": 10.54, "electron_affinity_hse06_eV": 6.35, "gap_at_face_eV": 2.12, "filled_surface_states_above_valence_top_eV": 0.44, "tensile_surface_stress_averaged_over_directions_N_per_m": -0.4, "outer_atoms_move_out_from_slab_middle_A": {"F": 0.16}}, "ground_state": {"method": "r²SCAN", "program": "dft", "energy_above_hull_meV_per_atom": 0, "magnetic_order": "none"}, "notes_on_the_results": {"notes": ["Relaxing forms new Au–F bonds of 1.89 Å in place of severed ones.", "It moves F atoms by up to 2.6 Å, so the values are of a face that has rearranged, and may no longer end as it was cut.", "The values leave out spin–orbit coupling, which takes the crystal's gap from 2.57 to 2.43 eV, and can move both band edges.", "Another cut of this face gives 0.51 J/m².", "The remaining notes are on the crystal's structure and ground state.", "Learned potentials relaxed some other structures of this formula and put them higher, and DFT didn't calculate them, so one may still be lower."]}, "run_times": {"this_property": ["The learned potential PET-OMat, first guess at the structure, which DFT may not use (22 atoms): 17 s on 4 vCPUs (Intel Xeon).", "The learned potential PET-OMat, screening and relaxations of candidate slabs, 3 runs (at most 128 atoms): from 94 s (1 face) to 8.4 min (14 faces) on 16 vCPUs (Intel Xeon), summing to 12 min.", "r²SCAN relaxation in a fixed cell, 8 runs (cell with vacuum): from 25 s (44 atoms, 9 k-points, 6 steps) to 73 s (110 atoms, 6 k-points, 4 steps) on 16 vCPUs (AMD EPYC), summing to 5.8 min.", "r²SCAN single point, 9 runs (cell with vacuum): from 17 s (66 atoms, 6 k-points) to 63 s (110 atoms, 8 k-points) on 16 vCPUs (AMD EPYC), summing to 4.8 min.", "r²SCAN single point, 6 runs: from 14 s (22 atoms, 40 k-points) to 44 s (44 atoms, 9 k-points, cell with vacuum) on 4 vCPUs (AMD EPYC), summing to 2.9 min.", "r²SCAN single point with band energies, 4 runs (cell with vacuum): from 73 s (66 atoms, 16 k-points, bands at 28 k-points) to 2.4 min (110 atoms, 8 k-points, bands at 22 k-points) on 16 vCPUs (AMD EPYC), summing to 6.4 min.", "r²SCAN single point with band energies, 2 runs (22 atoms, bands at 1 k-point): 11 s (24 k-points) and 14 s (36 k-points) on 4 vCPUs (AMD EPYC).", "HSE06 single point with band energies (22 atoms, 36 k-points, bands at 4 k-points): 41 s on 16 vCPUs (AMD EPYC).", "HSE06 single point, 4 runs (cell with vacuum): from 66 s (44 atoms, 9 k-points) to 2.4 min (66 atoms, 6 k-points) on 16 vCPUs (AMD EPYC), summing to 6.1 min.", "Together these used 9.9 vCPU-hours.", "These runs were for 4 cuts of its faces together."]}}